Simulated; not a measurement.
{"formula": "PbZrO4", "space_group": "I4_1/a", "property": "Seebeck coefficient against doping and temperature", "of": {"carriers": "holes"}, "method": {"name": "Boltzmann equation at a constant relaxation time, on HSE06's bands with spin–orbit coupling, as our own script fitted them to its levels and r²SCAN's", "program": "The DFT code and BoltzTraP2 26.3.1", "known_error": "In our only tests with gaps over 1 eV in r²SCAN, on three oxides and TiCoSb, whose gaps reach 2.2 eV, it fell short of all 14 measured coefficients, typically by a third."}, "notes": ["BoltzTraP2 interpolated the bands from 89 k-points that symmetry leaves distinct, and misses further points near the edges by about 2 meV.", "Each mass is that of one parabolic band with as many holes and the same conductivity or Seebeck coefficient.", "The values without an axis are for grains of all orientations side by side.", "While one sign of carrier conducts, the coefficient depends on how the relaxation time changes with energy, and not on its length. The second set of values has scattering in proportion to the density of states, which in doped crystals missed measurements by more, nearly always falling short, and sometimes had the wrong sign.", "Doping only moves the Fermi level in the static crystal's bands, which is crude at 10²¹ per cm³. Phonon drag and polarons are left out, and whether the crystal can be so doped or so heated isn't calculated.", "The remaining notes are on the crystal's structure and ground state.", "The gap in r²SCAN is typically 20 to 30% too narrow, by our tests."], "caution": "Some of these results are doubtful; see the notes after them.", "values": {"net_doping_per_cm3": [1e+18, 1e+19, 1e+20, 1e+21], "seebeck_coefficient_microvolt_per_K": {"300 K": [648, 450, 256, 95], "600 K": [757, 559, 363, 188], "900 K": [841, 643, 446, 261]}, "seebeck_coefficient_with_scattering_by_density_of_states_microvolt_per_K": {"300 K": [594, 397, 206, 47], "600 K": [679, 481, 285, 100], "900 K": [742, 544, 347, 158]}, "seebeck_coefficient_by_axis_microvolt_per_K": {"a": {"300 K": [652, 454, 260, 102], "600 K": [758, 560, 363, 184], "900 K": [834, 636, 439, 252]}, "c": {"300 K": [636, 438, 242, 71], "600 K": [753, 555, 360, 200], "900 K": [865, 667, 471, 292]}}, "conductivity_over_relaxation_time_1e18_per_ohm_m_s": {"300 K": [0.0086, 0.086, 0.86, 7.8], "600 K": [0.0073, 0.073, 0.72, 6.5], "900 K": [0.0059, 0.059, 0.58, 5.5]}, "conductivity_over_relaxation_time_by_axis_1e18_per_ohm_m_s": {"a": {"300 K": [0.0097, 0.097, 0.97, 9.3], "600 K": [0.0085, 0.085, 0.84, 7.7], "900 K": [0.0067, 0.067, 0.66, 6.2]}, "c": {"300 K": [0.0065, 0.065, 0.64, 4.9], "600 K": [0.0049, 0.049, 0.48, 4.1], "900 K": [0.0042, 0.042, 0.41, 3.9]}}, "fermi_level_below_the_valence_band_top_eV": {"300 K": [-0.13, -0.07, -0.01, 0.1], "600 K": [-0.32, -0.2, -0.08, 0.06], "900 K": [-0.55, -0.37, -0.19, 0.0]}, "conductivity_mass_in_electron_masses": {"300 K": [3.3, 3.3, 3.3, 3.6], "600 K": [3.9, 3.9, 3.9, 4.3], "900 K": [4.8, 4.8, 4.8, 5.2]}, "seebeck_mass_in_electron_masses": {"300 K": [3.3, 3.3, 3.3, 3.4], "600 K": [3.8, 3.8, 3.9, 4.3], "900 K": [4.9, 4.9, 5.0, 5.4]}, "highest_power_factor_over_relaxation_time_1e10_W_per_m_K2_s": {"300 K": 7.5, "600 K": 23, "900 K": 37}, "doping_at_that_power_factor_per_cm3": {"300 K": 5e+20, "600 K": 1e+21, "900 K": 1e+21}, "seebeck_coefficient_at_that_power_factor_microvolt_per_K": {"300 K": 137, "600 K": 188, "900 K": 261}, "gap_of_these_bands_eV": 3.0}, "structure": {"origin_choice": 2, "cell": {"a": 5.209, "c": 10.763}, "sites": [["Pb", "4a", 0, 0.25, 0.125], ["Zr", "4b", 0, 0.25, 0.625], ["O", "16f", 0.2166, 0.0267, 0.7816]], "relaxed_in": "r²SCAN", "starting_structure": "a calculated one from the Open Quantum Materials Database"}, "ground_state": {"method": "r²SCAN", "program": "dft", "energy_above_hull_meV_per_atom": 47, "magnetic_order": "none"}, "notes_on_the_results": {"notes": ["The bands are r²SCAN's, corrected by a fit to HSE06's own levels at 54 k-points. Near the edges the fit misses a point that is left out of it by about 7 meV, on average.", "The bands have a gap of 3.00 eV, against a gap of 2.07 eV in r²SCAN with spin–orbit coupling.", "Within 0.3 eV of their top, the valence bands have maxima at Γ (one valley) and at the zone-boundary point k = (0, 0, 1) (one valley, shared by 2 bands, 0.23 eV lower). Here k is in the reciprocal axes of the conventional cell. Valleys with a barrier of under 15 meV between them count as one.", "The highest power factor is sought among the dopings of 10¹⁷ to 10²¹ per cm³ that give the coefficient the carriers' own sign, and leave the Fermi level within 0.5 eV of the gap. At 600 and 900 K it is still rising at one of those limits."]}, "run_times": {"this_property": ["r²SCAN+SOC single point with band energies, 4 runs (12 atoms, 75 k-points): from 8 s (bands at 8 k-points) to 14 s (bands at 62 k-points) on 16 vCPUs (AMD EPYC), summing to 45 s.", "Gaussian-process model of a hybrid's correction to the bands, 4 runs: 1 to 2 s each on 4 vCPUs (Intel Xeon), summing to 6 s.", "HSE06+SOC single point with band energies, 3 runs (12 atoms, 32 k-points, light settings): from 63 s (bands at 18 k-points) to 69 s (bands at 14 k-points) on 16 vCPUs (AMD EPYC), summing to 3.3 min.", "BoltzTraP2, band interpolation and Boltzmann transport (12 atoms, 11 bands, 89 irreducible k-points): 6 s on 4 vCPUs (Intel Xeon).", "BoltzTraP2, band interpolation and search for valleys (12 atoms, 11 bands, 89 irreducible k-points): 3 s on 4 vCPUs (Intel Xeon).", "Together these used 66 vCPU-minutes."]}}